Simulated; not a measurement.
{"property": "hyperfine couplings of a paramagnetic defect, as ESR and ENDOR would see them", "host": "α-Al₂O₃", "formula": "Al2O3", "defect": "Mg on a site of Al next to N on a site of O", "symbol": "Mg_Al–N_O", "charge": -1, "spin_S": "1/2", "method": "Every coupling is calculated by DFT, and not measured, in the plane-wave PAW program VASP 6.6.1 (a patched build), with the tensors as in Szász, Hornos, Marsman and Gali (Phys. Rev. B 88, 075202). Each is under its method's name: the screened hybrid HSE06; DD-PBE0, an unscreened hybrid with a share of 1/ε∞ = 0.322 of exact exchange (with ε∞ from r²SCAN in our DFT code); the meta-GGA r²SCAN; or the GGA PBEsol. With less exact exchange a trapped carrier tends to spread further. The cell has 190 sites, on r²SCAN's lattice from our DFT code, with the Γ point alone, a cutoff of 405 eV and the PAW files Al_GW, Mg_pv, N and O. The starting structure and the spin came from an earlier search over sites, shapes and spins, in r²SCAN and HSE06 in our DFT code. HSE06 relaxed it at that spin, aiming at forces under 0.05 eV/Å. Each method was then made self-consistent at that one structure and spin, from HSE06's orbitals. The contact term includes VASP's perturbative term for the core's polarisation at N and O, which VASP finds with a GGA's potential in every method. It leaves out the frozen core's polarisation at Al and Mg. The calculation is scalar-relativistic, with no spin–orbit coupling, and so has no g shift and no orbital term. It has no vibrations either. Nuclear spins, moments and abundances are from EasySpin's table, after Stone (IAEA INDC(NDS)-0658 and 0650).", "lab_check": "For nuclei other than transition-metal guests' own, the method passed its check against 73 measured couplings of 45 centres: HSE06's median error in a coupling's size was 7%, with 65 within 30%. DD-PBE0's was 7%, r²SCAN's 10% and PBEsol's 19%. HSE06's median error in 16 measured quadrupole couplings' sizes was 8%, and 58 of 71 centres had the point group of their source's model. Signs weren't checked, and many of the measured values were read from abstracts or from others' tables. Another 8 measured centres have no finished calculation.", "known_error": "In tests in HSE06 on a few centres, the largest coupling of the atom with the most spin changed by up to 7% in a cell twice as large (5 centres, in SiC, AlN, Si₃N₄ and HfO₂), by up to 3% with a higher cutoff and finer grids (9 centres), and by under 1% when relaxed further (10). In the first two of those tests, weaker couplings changed by up to 11% and 6%. All of those were at the Γ point. For five more centres in smaller cells of InGaZnO₄, In₂O₃ and ZnO, three of them at a mean-value point, the higher cutoff and finer grids changed none by over 4%. In narrower gaps the spin reaches further, and the errors are larger: for Se⁺ in Si, in PBEsol, 512 sites on a mesh changed the nearest Si's coupling by about 20%, and a weaker one by over a factor of two. Each PAW file was tested on a few small radicals or free ions, against all-electron X2C in PySCF in the same functional, with the coupling's operator by our own code. Each isotope below has VASP's error in a for the worst test with s-like spin, and for the worst with pure p or d spin, whose a comes from polarisation alone, where there was such a test. Those errors are percentages of the all-electron HSE06 value, and a positive one lies on the side away from zero. With p or d spin, much of r²SCAN's and PBEsol's difference from HSE06 in a is this error in the core's treatment, so b and the atoms' spins compare the functionals more fairly. The field gradients weren't tested in that way. Quadrupole couplings of B, Zn, Ga, Ge and In may be somewhat off. Searching 61 defects again, with three times the random moves, found a lower state at 7 of their 183 stable charges (4%).", "definitions": "Couplings are for H = S·A·I, with the state's whole spin S, and include the sign of the isotope's magnetic moment. The isotropic part a is the contact term. The axial part b is half of the dipolar principal value of largest size, so an axial tensor has a + 2b along its axis and a − b across it. At g = 2, 28.0 MHz splits a line by 1 mT. Vzz is the electric field gradient's principal value of largest size, and η is |Vxx − Vyy|/|Vzz|. In the methods other than HSE06, b and Vzz are from the principal values whose axes lie nearest to HSE06's. An atom's spin is the net spin, in electrons, of all the space that is nearer to it than to any other atom, so a vacancy's is shared among its neighbours. The parts by angular momentum are those within its PAW sphere, which misses much of a diffuse orbital and can take in some of a neighbour's. Places are in Å from the defect's middle. They and the axes are in the Cartesian frame of the primitive cell below. A small v is a vacancy.", "notes": ["The quadrupole coupling of Al may be somewhat too small, through its PAW file."], "structure_in_HSE06": {"in_words": "One Mg lies on a 6-fold site of Al, with 5 O at 1.93 to 2.12 Å and 1 N at 2.18 Å. One N lies on a 4-fold site of O, with 3 Al at 1.86 to 1.96 Å and 1 Mg at 2.18 Å. Those two atoms are 2.18 Å apart.", "atoms_as_element_x_y_z_spin": ["Mg -0.40 -0.68 0.75 0.02", "N 0.40 0.68 -0.75 0.84", "Al 2.09 0.71 -1.53 0.00", "Al -0.36 2.09 0.24 0.00", "O -1.36 -2.15 1.56 0.00", "O -1.13 0.93 1.58 0.01", "Al -0.33 -0.70 -1.93 0.00", "O 1.40 -0.79 1.53 0.02", "O -1.88 -0.72 -0.71 0.00", "O 0.42 -1.98 -0.71 0.01"]}, "spin_on_all_atoms_by_element": {"HSE06": {"Al": 0.01, "Mg": 0.02, "N": 0.84, "O": 0.13}, "DD-PBE0": {"Al": 0.01, "Mg": 0.02, "N": 0.85, "O": 0.12}, "r²SCAN": {"Al": 0.0, "Mg": 0.02, "N": 0.83, "O": 0.15}, "PBEsol": {"Al": 0.01, "Mg": 0.02, "N": 0.78, "O": 0.19}}, "isotopes": {"¹⁴N": {"I": "1", "γ/2π_MHz/T": 3.078, "Q_barn": 0.02044, "natural_abundance_percent": 99.632, "tests_on_radicals": {"with s-like spin": {"all_electron_a_in_HSE06_MHz": 127, "VASP's_error_percent": {"HSE06": 2, "r²SCAN": 13, "PBEsol": 5}}, "with pure p spin": {"all_electron_a_in_HSE06_MHz": 26.2, "VASP's_error_percent": {"HSE06": 6, "r²SCAN": 67, "PBEsol": 22}}, "VASP's_error_in_b_in_HSE06_percent": 3}}, "²⁵Mg": {"I": "5/2", "γ/2π_MHz/T": -2.608, "Q_barn": 0.199, "natural_abundance_percent": 10.0, "tests_on_radicals": {"with s-like spin": {"all_electron_a_in_HSE06_MHz": -177, "VASP's_error_percent": {"HSE06": 0, "r²SCAN": -6, "PBEsol": 0}}, "VASP's_error_in_b_in_HSE06_percent": 1}}, "²⁷Al": {"I": "5/2", "γ/2π_MHz/T": 11.103, "Q_barn": 0.1466, "natural_abundance_percent": 100.0, "tests_on_radicals": {"with s-like spin": {"all_electron_a_in_HSE06_MHz": 640, "VASP's_error_percent": {"HSE06": -1, "r²SCAN": -5, "PBEsol": 0}}, "with pure p spin": {"all_electron_a_in_HSE06_MHz": -118, "VASP's_error_percent": {"HSE06": 4, "r²SCAN": 11, "PBEsol": -4}}, "VASP's_error_in_b_in_HSE06_percent": 0}}, "¹⁷O": {"I": "5/2", "γ/2π_MHz/T": -5.774, "Q_barn": -0.0256, "natural_abundance_percent": 0.038, "tests_on_radicals": {"with s-like spin": {"all_electron_a_in_HSE06_MHz": -275, "VASP's_error_percent": {"HSE06": 3, "r²SCAN": 15, "PBEsol": 6}}, "with pure p spin": {"all_electron_a_in_HSE06_MHz": -58.8, "VASP's_error_percent": {"HSE06": 5, "r²SCAN": 69, "PBEsol": 19}}, "VASP's_error_in_b_in_HSE06_percent": 2}}}, "about_the_shells": "No symmetry was imposed on the runs. The approximate point group has those of the crystal's operations that keep the nearby atoms within 0.07 Å (0.2 Å in a flexible network, if its bonds match), and the main spins and their couplings within 15%, in HSE06 or on a mesh if one was run. Spins and tensors are averaged over it, since the supercell and its k-point often have less symmetry than the defect. Where they split like nuclei by more than that, the group found is too low. A shell is the nuclei of one element that lie about as far from the defect's middle and whose principal values match within about 5% of the largest, by symmetry or by chance. Its values are their mean, and its place, neighbours and axis are those of one of them. Only the defect's own atoms, those with the most spin and the most strongly coupled are given, and none that lies nearly as close to the defect's image in the next cell. The values are for one frozen structure, whose spin can be gathered on fewer atoms than ESR finds. A real centre that hops or tunnels between like distortions shows their average, and one on another of the host's sites may differ.", "approximate_point_group": "C1", "shells": [{"nucleus": "¹⁴N", "count": 1, "role": "the defect's own and the one with the most spin in HSE06", "place_Å": "0.40 0.68 -0.75", "neighbours": "3 Al at 1.86 to 1.96 Å and 1 Mg at 2.18 Å", "spin_on_each_atom": {"HSE06": 0.84, "DD-PBE0": 0.851, "r²SCAN": 0.829, "PBEsol": 0.776}, "spin_in_its_sphere_in_HSE06": {"s": 0.018, "p": 0.536}, "isotropic_a_MHz": {"HSE06": 19.3, "DD-PBE0": 20.5, "r²SCAN": 43.7, "PBEsol": 16.0}, "core's_part_of_a_in_HSE06_MHz": -38.0, "axial_b_MHz": {"HSE06": 39.0, "DD-PBE0": 39.3, "r²SCAN": 39.0, "PBEsol": 35.9}, "principal_values_in_HSE06_MHz": [97.2, -19.8, -19.6], "axis_of_b_in_HSE06": "0.33 -0.54 0.78", "quadrupole_coupling_eQVzz/h_MHz": {"HSE06": 6.28, "DD-PBE0": 6.34, "r²SCAN": 6.22, "PBEsol": 5.85}, "η_in_HSE06": 0.15}, {"nucleus": "²⁵Mg", "count": 1, "role": "the defect's own", "place_Å": "-0.40 -0.68 0.75", "from_the_nearest_atom_with_the_most_spin_Å": 2.18, "neighbours": "5 O at 1.93 to 2.12 Å and 1 N at 2.18 Å", "spin_on_each_atom": {"HSE06": 0.024, "DD-PBE0": 0.024, "r²SCAN": 0.022, "PBEsol": 0.023}, "spin_in_its_sphere_in_HSE06": {"s": 0.002, "p": 0.004, "d": 0.003}, "isotropic_a_MHz": {"HSE06": -3.51, "DD-PBE0": -3.62, "r²SCAN": -2.97, "PBEsol": -3.25}, "axial_b_MHz": {"HSE06": -1.28, "DD-PBE0": -1.29, "r²SCAN": -1.3, "PBEsol": -1.19}, "principal_values_in_HSE06_MHz": [-6.08, -2.24, -2.22], "axis_of_b_in_HSE06": "-0.45 -0.61 0.65", "quadrupole_coupling_eQVzz/h_MHz": {"HSE06": 4.48, "DD-PBE0": 4.49, "r²SCAN": 4.43, "PBEsol": 4.08}, "η_in_HSE06": 0.21}, {"nucleus": "²⁷Al", "count": 1, "place_Å": "2.09 0.71 -1.53", "from_the_nearest_atom_with_the_most_spin_Å": 1.86, "neighbours": "1 N at 1.86 Å and 5 O at 1.86 to 2.01 Å", "spin_on_each_atom": {"HSE06": 0.0, "DD-PBE0": 0.0, "r²SCAN": -0.002, "PBEsol": 0.001}, "spin_in_its_sphere_in_HSE06": {"s": -0.004, "p": -0.005, "d": 0.002}, "isotropic_a_MHz": {"HSE06": -33.2, "DD-PBE0": -34.2, "r²SCAN": -35.1, "PBEsol": -31.2}, "axial_b_MHz": {"HSE06": 0.65, "DD-PBE0": 0.6, "r²SCAN": 0.44, "PBEsol": 0.72}, "principal_values_in_HSE06_MHz": [-34.2, -33.5, -31.9], "axis_of_b_in_HSE06": "0.91 0.09 -0.41", "quadrupole_coupling_eQVzz/h_MHz": {"HSE06": -9.26, "DD-PBE0": -9.33, "r²SCAN": -9.13, "PBEsol": -9.16}, "η_in_HSE06": 0.27}, {"nucleus": "²⁷Al", "count": 1, "place_Å": "-0.36 2.09 0.24", "from_the_nearest_atom_with_the_most_spin_Å": 1.88, "neighbours": "1 N at 1.88 Å and 5 O at 1.88 to 1.97 Å", "spin_on_each_atom": {"HSE06": 0.003, "DD-PBE0": 0.003, "r²SCAN": 0.001, "PBEsol": 0.003}, "spin_in_its_sphere_in_HSE06": {"s": -0.003, "p": -0.003, "d": 0.002}, "isotropic_a_MHz": {"HSE06": -26.3, "DD-PBE0": -27.1, "r²SCAN": -28.7, "PBEsol": -24.2}, "axial_b_MHz": {"HSE06": 1.47, "DD-PBE0": 1.47, "r²SCAN": 1.26, "PBEsol": 1.36}, "principal_values_in_HSE06_MHz": [-28.0, -27.6, -23.4], "axis_of_b_in_HSE06": "-0.25 0.47 0.85", "quadrupole_coupling_eQVzz/h_MHz": {"HSE06": -5.85, "DD-PBE0": -5.88, "r²SCAN": -5.82, "PBEsol": -5.87}, "η_in_HSE06": 0.36}, {"nucleus": "¹⁷O", "count": 1, "place_Å": "-1.26 0.70 -2.82", "from_the_nearest_atom_with_the_most_spin_Å": 2.66, "neighbours": "4 Al at 1.85 to 1.97 Å", "spin_on_each_atom": {"HSE06": 0.026, "DD-PBE0": 0.025, "r²SCAN": 0.029, "PBEsol": 0.034}, "spin_in_its_sphere_in_HSE06": {"s": 0.002, "p": 0.021}, "isotropic_a_MHz": {"HSE06": -11.9, "DD-PBE0": -12.5, "r²SCAN": -13.2, "PBEsol": -9.43}, "core's_part_of_a_in_HSE06_MHz": 3.42, "axial_b_MHz": {"HSE06": -4.66, "DD-PBE0": -4.46, "r²SCAN": -5.17, "PBEsol": -5.68}, "principal_values_in_HSE06_MHz": [-21.2, -7.28, -7.27], "axis_of_b_in_HSE06": "0.64 0.11 0.76", "quadrupole_coupling_eQVzz/h_MHz": {"HSE06": 2.31, "DD-PBE0": 2.31, "r²SCAN": 2.2, "PBEsol": 2.15}, "η_in_HSE06": 0.41}, {"nucleus": "¹⁷O", "count": 1, "place_Å": "1.32 1.98 -2.85", "from_the_nearest_atom_with_the_most_spin_Å": 2.63, "neighbours": "4 Al at 1.85 to 1.98 Å", "spin_on_each_atom": {"HSE06": 0.03, "DD-PBE0": 0.028, "r²SCAN": 0.035, "PBEsol": 0.044}, "spin_in_its_sphere_in_HSE06": {"s": 0.001, "p": 0.025}, "isotropic_a_MHz": {"HSE06": -9.69, "DD-PBE0": -10.2, "r²SCAN": -11.2, "PBEsol": -7.67}, "core's_part_of_a_in_HSE06_MHz": 4.2, "axial_b_MHz": {"HSE06": -5.52, "DD-PBE0": -5.18, "r²SCAN": -6.34, "PBEsol": -7.44}, "principal_values_in_HSE06_MHz": [-20.7, -4.18, -4.16], "axis_of_b_in_HSE06": "-0.45 -0.45 0.77", "quadrupole_coupling_eQVzz/h_MHz": {"HSE06": 2.44, "DD-PBE0": 2.48, "r²SCAN": 2.26, "PBEsol": 2.05}, "η_in_HSE06": 0.49}, {"nucleus": "²⁷Al", "count": 1, "place_Å": "-0.33 -0.70 -1.93", "from_the_nearest_atom_with_the_most_spin_Å": 1.96, "neighbours": "5 O at 1.88 to 1.97 Å and 1 N at 1.96 Å", "spin_on_each_atom": {"HSE06": 0.001, "DD-PBE0": 0.001, "r²SCAN": -0.001, "PBEsol": 0.001}, "spin_in_its_sphere_in_HSE06": {"s": -0.002, "p": -0.002, "d": 0.001}, "isotropic_a_MHz": {"HSE06": -14.4, "DD-PBE0": -14.9, "r²SCAN": -15.9, "PBEsol": -13.5}, "axial_b_MHz": {"HSE06": 1.58, "DD-PBE0": 1.58, "r²SCAN": 1.36, "PBEsol": 1.43}, "principal_values_in_HSE06_MHz": [-16.1, -16.0, -11.3], "axis_of_b_in_HSE06": "0.34 0.84 0.43", "quadrupole_coupling_eQVzz/h_MHz": {"HSE06": -5.03, "DD-PBE0": -5.03, "r²SCAN": -5.0, "PBEsol": -5.15}, "η_in_HSE06": 0.45}, {"nucleus": "¹⁷O", "count": 1, "place_Å": "1.40 -0.79 1.53", "from_the_nearest_atom_with_the_most_spin_Å": 2.88, "neighbours": "3 Al at 1.82 to 1.92 Å and 1 Mg at 1.97 Å", "spin_on_each_atom": {"HSE06": 0.02, "DD-PBE0": 0.019, "r²SCAN": 0.022, "PBEsol": 0.027}, "spin_in_its_sphere_in_HSE06": {"s": 0.001, "p": 0.015}, "isotropic_a_MHz": {"HSE06": -8.59, "DD-PBE0": -8.95, "r²SCAN": -9.9, "PBEsol": -6.86}, "core's_part_of_a_in_HSE06_MHz": 2.48, "axial_b_MHz": {"HSE06": -3.47, "DD-PBE0": -3.33, "r²SCAN": -3.97, "PBEsol": -4.34}, "principal_values_in_HSE06_MHz": [-15.5, -5.13, -5.11], "axis_of_b_in_HSE06": "0.36 -0.55 0.76", "quadrupole_coupling_eQVzz/h_MHz": {"HSE06": 2.4, "DD-PBE0": 2.4, "r²SCAN": 2.33, "PBEsol": 2.32}, "η_in_HSE06": 0.58}], "agreement_between_methods": {"about": "Each is against HSE06. The overlap is 1 − Σ|s − s′|/Σ(|s| + |s′|) over all atoms, and is 1 where their spins are the same. The counts and the mean are over the shells above that have a principal value of 5 MHz or more in HSE06, and the mean is of the changes' sizes, in the principal value whose axis lies nearest to that of HSE06's largest.", "DD-PBE0": {"overlap_of_the_atoms'_spins": 0.99, "shells_with_the_same_sign_of_a": "8 of 8", "same_strongest_shell": true, "mean_change_in_the_largest_principal_value_percent": 2}, "r²SCAN": {"overlap_of_the_atoms'_spins": 0.98, "shells_with_the_same_sign_of_a": "8 of 8", "same_strongest_shell": true, "mean_change_in_the_largest_principal_value_percent": 12}, "PBEsol": {"overlap_of_the_atoms'_spins": 0.94, "shells_with_the_same_sign_of_a": "8 of 8", "same_strongest_shell": true, "mean_change_in_the_largest_principal_value_percent": 6}}, "host_crystal": {"space_group": "R-3c", "primitive_cell_Å": ["-4.7596 0.0000 0.0000", "2.3798 -4.1219 0.0000", "-2.3798 1.3740 4.3321"], "supercell_matrix": [[-2, -3, -1], [0, 2, -1], [3, 0, -1]], "nearest_image_Å": 12.7}, "run_times": ["a rough start in PBEsol or PBEsol+U, an HSE06 relaxation, and the couplings in HSE06 and then in the three other methods, in VASP (190 atoms): 5,267 s on 16 vCPUs (Intel Xeon)."]}